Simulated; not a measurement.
{"formula": "MgAgInSn", "space_group": "Cm", "property": "band gap", "method": {"name": "HSE06, without phonons or spin–orbit coupling", "program": "dft", "known_error": "In our tests HSE06 closed several narrow gaps, of up to 0.3 eV, and an optical one of 0.75 eV. A zero can also be false where the real crystal has a lower symmetry."}, "notes": ["The remaining notes are on the crystal's structure and ground state.", "r²SCAN puts grey tin, the reference for Sn, about 0.1 eV per atom too far below white tin, the metal (against the real difference in Mehl et al., arXiv:2010.07168). So a metal's formation energy can be about 0.1 eV too high for each Sn atom, as our fit to measured intermetallics also finds, with a wide scatter. That changes its energy above the hull only where elemental Sn is a competing phase."], "caution": "The crystal's structure or ground state is in some doubt; see the notes after the results.", "values": {"band_gap_eV": 0.0, "band_gap_with_spin_orbit_eV": null}, "structure": {"cell": {"a": 8.998, "b": 4.422, "c": 5.999, "beta": 126.28}, "sites": [["Mg", "2a", 0, 0, 0], ["Ag", "2a", 0.3892, 0, 0.2126], ["In", "2a", 0.1692, 0, 0.6438], ["Sn", "2a", 0.7622, 0, 0.3808]], "relaxed_in": "r²SCAN", "starting_structure": "a calculated one from the Alexandria database"}, "ground_state": {"method": "r²SCAN", "program": "dft", "energy_above_hull_meV_per_atom": 92, "band_gap_eV": 0.0, "band_gap_with_spin_orbit_eV": 0.0, "magnetic_order": "none"}, "notes_on_the_results": {"notes": ["HSE06 with spin–orbit coupling wasn't run, since so plain a metal would have no gap with it either.", "The remaining notes are on the crystal's structure and ground state.", "The crystal's relaxation moved far from the starting structure."]}, "run_times": {"this_property": ["HSE06 single point with band energies (4 atoms, 180 k-points, bands at 11 k-points): 20 s on 16 vCPUs (AMD EPYC)."]}}